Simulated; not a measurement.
{"formula": "Y2Mg3", "space_group": "P4/mmm", "property": "magnetic ground state among collinear orders", "method": {"name": "r²SCAN", "program": "dft", "known_error": "On metals with no moment on V to Ni or in an f shell in our tests, it told rightly whether a magnet has a net moment or is an antiferromagnet in 4 of 7, gave moments to 7 of 18 that have no magnetic order, and made weak magnets' moments several times too large. Its competing phases and elements may have used any of our builds. Put on one zero, their energies agreed within 0.13 meV per atom in nine of ten, but about one magnetic run in fifty ended in another state."}, "notes": ["The moments are spins alone, and a site's is that within a sphere whose radius is about 0.4 of its atom's shortest bond.", "A label such as Y1 counts that element's sites, in the structure's order.", "The polarisation is averaged over about 0.1 eV, and is negative since it favours the spin of the negative moments."], "caution": "Some of these results are doubtful; see the notes after them.", "values": {"magnetic_order": "ferrimagnetic", "kind_of_order_is_decided_in_this_method": false, "net_moment_μB_per_formula_unit": 0.02, "magnetisation_T": 0.002, "site_moments_μB": {"Y1": 0.14, "Y2": -0.11}, "spin_polarisation_at_fermi_level_percent": -4, "list_of_orders": [{"order": "weak moments", "energy_meV_per_magnetic_atom": 0}, {"order": "no moments", "energy_meV_per_magnetic_atom": 5.1}]}, "structure": {"cell": {"a": 3.75, "c": 18.975}, "sites": [["Y", "2g", 0, 0, 0.1958], ["Y", "2g", 0, 0, 0.3971], ["Mg", "1a", 0, 0, 0], ["Mg", "1d", 0.5, 0.5, 0.5], ["Mg", "2h", 0.5, 0.5, 0.089], ["Mg", "2h", 0.5, 0.5, 0.2963]], "relaxed_in": "r²SCAN", "starting_structure": "a calculated one from the Alexandria database"}, "ground_state": {"method": "r²SCAN", "program": "dft", "energy_above_hull_meV_per_atom": 20}, "notes_on_the_results": {"notes": ["By their coarse meshes of k-points, the list's energies can be several meV off.", "The magnetic order is undecided, since a rougher run with opposed spins, which are slight within the atomic spheres, ended near or below parallel spins and wasn't followed up. The values are for the lowest of the other states. Spins are parallel out to 3.75 Å, and opposed in all of the Y1–Y2 pairs at 3.82 Å and in none of the Y2–Y2 pairs at 3.91 Å. DFT often gives a metal weak moments that the real one lacks, so this one's may not be real.", "No state is clearly lower than this one, of those found from seven collinear starts. The list's distances and energies, per Y, are from rougher runs with fewer k-points, on the structure relaxed from parallel spins. With the two compared states relaxed and with the full k-points, the best other state whose large spins aren't parallel, which has no moments, lies 5.2 meV per Y higher. One rougher run, whose opposed spins are slight within the atomic spheres, ended 0.7 meV per Y below parallel spins, and isn't counted among the other states. So parallel spins may lead by less or not at all."]}}